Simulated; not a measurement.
{"series": "Ru(CH2C(CH)CH2)(CO)3* → Ru(CO)3* + CH2C(CH)CH2* on Ru(0001)", "what_changes": "the layer that covers the face", "about": "These values are gathered from the members' own records, and the series may have further members that aren't given here. A pair of members is compared in the methods that have both. The methods disagree on it if two put it in opposite orders, each by more than any stated margin, and it's otherwise too close to tell if one is within that margin. Signs are counted likewise. A percentage is null where the mean size is within the margin. Agreement between methods doesn't show that they're right.", "quantities": [{"quantity": "the top above the reactants, in eV", "methods_and_checks": ["Plane-wave PAW DFT. rev-vdW-DF2 made the structures and vibrations, from starts that learned potentials proposed, and r²SCAN+rVV10, optB88-vdW and RPBE are single points on those structures. optB88-vdW is close kin to rev-vdW-DF2, so their agreement shows little. RPBE has no dispersion, so it binds large fragments too weakly, to the slab and to each other. A star marks what is adsorbed. Energies are electronic, with no zero-point energy unless they say so. PET-MAD ran with D3 dispersion. A covered cell keeps its whole layer, and no barrier to getting through that is counted. Against 15 barriers of small molecules on Ru, Rh, Ir and NiAl, derived from measurements (three are those of functionals that match molecular beams, one of them RPBE), the mean absolute error was 0.41 eV (46% of the mean size) in rev-vdW-DF2, 0.50 (55%) in r²SCAN+rVV10, 0.35 (39%) in optB88-vdW and 0.16 (18%) in RPBE. On average rev-vdW-DF2 put the 7 from the gas 0.56 eV (77%) too low, the 5 splittings on the surface 0.29 eV (31%) too low and the 3 recombinations 0.28 eV (22%) too high. In rev-vdW-DF2, 29 differences between them of over 0.2 eV (0.87 on average) were 58% off, and 86% had the right sign. So rev-vdW-DF2 missed our pass mark (0.2 eV and 25%, with differences under 50% off and 85% right in sign). RPBE met it. Trends between faces are barely tested. No measured case had a halogen, a precursor or a large ligand, or was on Mo or a silicide. That check is of clean faces. Among spectators only two values were checked, water's binding among O on Ru and CO's barrier to burning among O on Rh (with 0.44 of a layer, against the measured 0.5), and the mean absolute error was 0.18 eV (20% of the mean size) in rev-vdW-DF2, 0.33 (37%) in r²SCAN+rVV10, 0.18 (21%) in optB88-vdW and 0.27 (30%) in RPBE. These are too few for a pass."], "members": [{"member": "none", "note": "On the lowest proposed path DFT couldn't converge this step's saddle, so the barrier is only an estimate, which may be too high or too low.", "rev-vdW-DF2": 0.51, "r²SCAN+rVV10": 0.59, "optB88-vdW": 0.41, "RPBE": 0.17}, {"member": "O*, 20 in the cell, or 12.6 a nm²", "note": "Its own record lists doubts.", "r²SCAN+rVV10": 1.22, "optB88-vdW": 1.11, "RPBE": 0.97}]}]}